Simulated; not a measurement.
{"molecule": "Mo(NtBu)(NH2)2", "what": "The cross section and rate for the ionisation of diamido(tert-butylimido)molybdenum by electrons, with its polarisability, in the gas", "formula": "C4H13MoN3", "ligands": {"NtBu": "tert-butylimido", "NH2": "amido"}, "about": "Each species is calculated as one molecule in vacuum, in its lowest form found. Molecules are chosen to fill series, and some have never been made.", "series": ["The ions of Mo(NtBu)X2, in the gas", "The ions of Mo(NtBu)ₙ(NH2)2, in the gas", "The ions of Mo(NtBu)(NH2)ₙ, in the gas"], "method": {"structure": "The lowest form found of the neutral, a singlet, from starts that the learned potential OrbMol-v2 proposed. It was relaxed in ωB97X-D3(BJ), in PySCF.", "cross_section": "The binary-encounter-Bethe (BEB) model of Kim and Rudd (Phys. Rev. A 50, 3954), a formula with no fitted constant, on the binding and kinetic energies of Hartree–Fock orbitals from PySCF 2.15.1. Those are in def2-TZVP. The level with the largest share (98%) of the orbital that ωB97X-D3(BJ)'s ion lacks is moved to ωB97M-V's vertical ionisation energy, as is any that lies above that, and the others keep Hartree–Fock's energies, which are often too deep. The rates depend strongly on those levels, so they're rougher than the peak. It's the total over all the ions that a collision gives, but leaves out excitation followed by autoionisation. Orbitals of like energies are listed together. Atoms beyond Ne have that basis uncontracted, and SBKJC core potentials, after Huo and Kim (Chem. Phys. Lett. 319, 576). Ionisation from those cores is left out.", "on_G₀W₀'s_levels": "The same sum, on ωB97X-D3(BJ)'s orbitals in that basis, with their binding energies from PySCF's G₀W₀ (density-fitted, by analytic continuation), and with no level moved. Each estimates a band of the photoelectron spectrum, without spin–orbit coupling, though beyond about 20 eV a real band often breaks up into satellites. Levels that DFT puts deeper than 40 eV only keep DFT's energies, and are marked so. A level's make-up is Löwdin's, in the free atoms' orbitals.", "dipole_and_polarisability": "ωB97M-V without its VV10 term, in PySCF, with all electrons in x2c-TZVPPall and diffuse functions. The polarisability is the electronic part alone, from the dipole in small static fields."}, "checks_against_measurements": ["On 1 measured peak cross section of a transition metal's compound, BEB on Hartree–Fock's levels is off by 0.30 Å² (2.0%), but that is too few to judge. BEB on G₀W₀'s levels is off by 9.7%.", "The rates, and the cross sections away from the peak, aren't checked.", "On 23 measured first photoelectron bands of transition metals' compounds (mostly closed shells), G₀W₀ is off by a mean of 0.25 eV (2.6%) and at most 0.7 eV, which passes the limit of 5% that was set beforehand. Their deeper levels aren't checked.", "On 16 measured polarisabilities (of hydrides, halides, three metallocenes and OsO4), ωB97M-V is off by a mean of 0.31 Å³ (3.6%), which passes the limit of 6% that was set beforehand, as do its trends. It had no case like this one, so this counts as unchecked."], "doubts": ["Some of these results are doubtful; see the notes after them."], "vertical_ionisation_energy_eV": {"ωB97M-V": 6.19, "PBE0-D3(BJ)": 5.9, "r²SCAN-D4": 5.75, "B2GP-PLYP-D3(BJ)": 6.04}, "Hartree–Fock_orbitals_[binding_eV,kinetic_eV,electrons]": [[7.9, 42.9, 2, "moved to the ionisation energy"], [10.2, 42.0, 4], [11.0, 40.2, 2], [11.3, 38.4, 2], [13.0, 33.6, 4], [13.6, 40.7, 2], [13.8, 28.4, 2], [14.5, 39.7, 2], [14.7, 26.9, 2], [14.8, 32.5, 2], [15.8, 43.3, 2], [16.3, 27.2, 4], [16.8, 33.7, 2], [17.6, 34.8, 4], [19.8, 42.8, 2], [25.2, 34.8, 4], [26.4, 48.6, 2], [30.0, 50.7, 4], [31.3, 42.8, 2], [51.0, 50.4, 4], [52.1, 49.2, 2], [82.8, 33.0, 2], [305.4, 435.9, 8], [422.8, 601.9, 6]], "BEB_cross_section_Å²": {"8 eV": 0.613, "10 eV": 1.23, "12 eV": 2.27, "15 eV": 4.48, "20 eV": 9.33, "30 eV": 16.4, "50 eV": 22.2, "70 eV": 23.4, "100 eV": 22.8, "200 eV": 18.2, "500 eV": 10.7, "1000 eV": 6.51}, "its_peak": {"eV": 74, "Å²": 23.5}, "BEB_rate_coefficient_for_Maxwellian_electrons_m³_per_s": {"kT = 2 eV": {"value": 1.7e-15, "with_the_methods'_highest_and_lowest_ionisation_energies": [1.7e-15, 2.2e-15]}, "kT = 3 eV": {"value": 8.2e-15, "with_the_methods'_highest_and_lowest_ionisation_energies": [8.2e-15, 9.7e-15]}, "kT = 5 eV": {"value": 3.9e-14, "with_the_methods'_highest_and_lowest_ionisation_energies": [3.9e-14, 4.3e-14]}, "kT = 10 eV": {"value": 1.7e-13, "with_the_methods'_highest_and_lowest_ionisation_energies": [1.7e-13, 1.8e-13]}}, "on_G₀W₀'s_levels": {"G₀W₀_levels_[binding_eV,kinetic_eV,electrons,make-up]": [[6.1, 39.6, 2, "68% Mo 4d, 25% Mo 5s"], [9.3, 41.1, 2, "89% N 2p"], [9.4, 45.5, 2, "65% N 2p"], [10.1, 43.2, 2, "53% N 2p, 29% Mo 4d"], [10.3, 40.2, 2, "76% N 2p, 24% Mo 4d"], [12.2, 34.4, 4, "61% C 2p, 26% H 1s"], [12.5, 41.8, 2, "42% C 2p, 23% N 2p"], [13.1, 29.2, 2, "57% C 2p, 41% H 1s"], [13.1, 44.1, 2, "52% N 2p"], [13.9, 28.9, 4, "53% C 2p, 32% H 1s"], [14.0, 44.4, 2, "67% N 2p"], [15.2, 28.0, 4, "64% C 2p, 24% H 1s"], [15.4, 35.1, 2, "43% C 2p, 21% N 2p"], [16.3, 35.6, 4, "60% N 2p, 29% H 1s"], [17.6, 43.9, 2, "27% C 2p, 21% H 1s"], [22.3, 35.6, 4, "47% C 2s, 32% H 1s"], [22.7, 49.0, 2, "33% N 2s, 24% C 2s"], [25.8, 51.5, 4, "62% N 2s, 30% H 1s"], [26.6, 43.2, 2, "47% C 2s, 23% N 2s"], [44.6, 50.8, 2, "99% Mo 4p", "DFT's"], [45.8, 49.6, 4, "94% Mo 4p", "DFT's"], [72.5, 33.2, 2, "95% Mo 4s", "DFT's"], [279.6, 435.5, 8, "99% C 1s", "DFT's"], [391.7, 601.4, 6, "100% N 1s", "DFT's"]], "BEB_cross_section_Å²": {"8 eV": 0.708, "10 eV": 1.54, "12 eV": 3.01, "15 eV": 6.0, "20 eV": 11.8, "30 eV": 19.6, "50 eV": 25.6, "70 eV": 26.8, "100 eV": 25.9, "200 eV": 20.4, "500 eV": 11.9, "1000 eV": 7.2}, "its_peak": {"eV": 70, "Å²": 26.8}, "BEB_rate_coefficient_for_Maxwellian_electrons_m³_per_s": {"kT = 2 eV": 2.1e-15, "kT = 3 eV": 1e-14, "kT = 5 eV": 4.9e-14, "kT = 10 eV": 2.1e-13}, "agreement": "Its first level, at 6.09 eV, is 1% below ωB97M-V's vertical ionisation energy without its spin–orbit shift. Its peak is 14% above that on Hartree–Fock's levels, and its rate at kT = 3 eV is 28% above theirs."}, "in_ωB97M-V": {"dipole_moment_D": 0.47, "mean_polarisability_Å³": 19.4}, "atoms_in_ωB97X-D3(BJ)_Å": "Mo 0.000 0.000 0.000; C 3.709 0.999 -0.664; C 2.466 1.874 -0.464; C 2.620 2.760 0.778; C 2.192 2.728 -1.708; N 1.329 0.999 -0.263; H 3.584 0.351 -1.545; H 3.871 0.358 0.215; H 4.602 1.628 -0.814; H 1.712 3.363 0.932; H 3.478 3.442 0.664; H 2.783 2.139 1.672; H 2.060 2.086 -2.592; H 3.033 3.416 -1.895; H 1.274 3.319 -1.572; N -0.290 -1.255 -1.454; H -1.038 -1.937 -1.481; H 0.266 -1.337 -2.294; N -0.889 0.375 1.686; H -1.706 -0.115 2.030; H -0.618 1.080 2.356", "notes_on_the_results": {"doubts": ["The methods disagree on the spin of Mo(NtBu)(NH2)2: the triplet is lower in PBE0-D3(BJ) and r²SCAN-D4, by up to 0.17 eV. The relaxed Mo(NtBu)(NH2)2 is taken as the singlet in every method."]}, "run_times": ["ωB97X-D3(BJ) relaxations of a neutral species, with its vibrations, and its single points in four functionals and with spin–orbit coupling, and its ions at that structure, its Hartree–Fock orbitals and its dipole in small fields, in PySCF (21 atoms): 2,241 s on 8 vCPUs (AMD EPYC).", "ωB97X-D3(BJ) single points of a neutral and its cation, with the neutral's Hartree–Fock orbitals and G0W0 levels, in PySCF (21 atoms): 198 s on 8 vCPUs (AMD EPYC)."]}